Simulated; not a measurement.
{"fragment": "CH2CH2OH", "formula": "C2H5O", "face": "Ni(111)", "about": "Part of a network of reactions for the thermal atomic layer deposition of Ni on itself. The slab was cut from the crystal at rev-vdW-DF2's lattice (a = 3.497 Å), and is 6.1 Å thick, with its lowest 50% of atoms held. It's a magnet in rev-vdW-DF2, with up to 0.7 μB on an atom, and the learned potentials that proposed its structures take no spin. In rev-vdW-DF2's tests of this slab with Cl, CO and an adatom, a finer k-mesh than the energies' moved an energy of adsorption by up to 0.01 eV (0.8%), a wider cell (where the site was the same) by 0.007 eV (0.4%), and more held layers by 0.01 eV (0.6%), where the percentages are of those energies' mean size. r²SCAN+rVV10 makes the clean slab a stronger magnet than rev-vdW-DF2 does (0.81 μB an atom against 0.65), and can stand apart on it: counted from CH₄ and H₂, it puts a C atom 0.48 eV higher, against at most 0.13 on the pure metals without spin.", "method": "Plane-wave PAW DFT. rev-vdW-DF2 made the structures and vibrations, from starts that learned potentials proposed, and r²SCAN+rVV10, optB88-vdW and RPBE are single points on those structures. optB88-vdW is close kin to rev-vdW-DF2, so their agreement shows little, and RPBE has no dispersion, so it binds large fragments too weakly. A star marks what is adsorbed. Each fragment is alone in its cell on a clean face, where a film that grows is crowded and rough. Energies are electronic, with no zero-point energy unless they say so. The slab is Ni64, with its lowest 32 atoms held, in a cell of 0.85 nm² by 22.5 Å, with a dipole correction. Its k-mesh is 2×2 shifted for structures and 3×3 shifted for energies, which are extrapolated from a Gaussian smearing of 0.2 eV. Each energy had a search for lower electronic states. rev-vdW-DF2's also tested for a magnet, and the other methods have spin only where it found one. Free molecules and solids were relaxed in rev-vdW-DF2 too, in cells and meshes of their own, and each method has one cutoff for them and the slab. Atoms count as bonded within 1.22 times the sum of their covalent radii plus 0.1 Å, and hollows of different stacking aren't told apart. Wavenumbers are with the slab held still, so by the reduced mass the stretch of a bond to one of its atoms is too low, by up to about half where that atom is much the lighter.", "search": "The learned potential PET-MAD relaxed 112 starts, which were made by docking it at random sites. It then tried 64 changes to the lowest. Another learned potential relaxed 144 more starts. DFT relaxed 5 of the proposed structures.", "known_errors": ["Against 9 binding energies of H, O and small molecules on Ru, Rh and Ir, derived from measurements, the mean absolute error was 0.33 eV (29% of the mean size) in rev-vdW-DF2, 0.49 (43%) in r²SCAN+rVV10, 0.33 (29%) in optB88-vdW and 0.29 (25%) in RPBE. In rev-vdW-DF2, all of them were too strong. RPBE's error is mostly that of NH₃ and two alkanes, which it binds too weakly or not at all. In rev-vdW-DF2, 7 differences between them of over 0.2 eV (0.61 on average) were 25% off, and 100% had the right sign. So rev-vdW-DF2 missed our pass mark (0.2 eV and 25%, with differences under 50% off and 85% right in sign). Trends between faces are barely tested. No measured case had a halogen, a precursor or a large ligand, or was on Mo or a compound.", "A random 75 early fragments were searched again, about three times as hard and from another seed. In rev-vdW-DF2 that found a state over 0.1 eV lower (3% of a mean formation energy) in 6 of them, by at most 0.8 eV. The larger ones among them had had about 50 to 65 starts on PET-MAD, where later ones have 112."], "first_starts_that_became_something_else_on_PET-MAD": {"C2H4* + OH*": 4, "CH2CHOH* + H*": 1}, "formation_energy_eV": {"reaction": "2 CH4(g) + H2O(g) → CH2CH2OH* + 2.5 H2(g)", "rev-vdW-DF2": 1.68, "r²SCAN+rVV10": 1.71, "optB88-vdW": 1.61, "RPBE": 2.86, "range": "1.25 eV, 64% of their mean size (0.10 eV without RPBE)", "signs": "agree"}, "in_rev-vdW-DF2": {"bonded": "C to 1 Ni; O to 1 Ni", "bonds_to_the_slab_Å": {"C1–Ni(s)": [1.97], "O7–Ni(s)": [2.06]}, "own_bonds_Å": {"C1–H2": 1.1, "C1–H3": 1.1, "C1–C4": 1.5, "C4–H5": 1.11, "C4–H6": 1.11, "C4–O7": 1.47, "O7–H8": 0.98}, "bader_charge_e": -0.17, "bader_charges_e": {"C1": -0.15, "H2": 0.01, "H3": 0.01, "C4": 0.42, "H5": 0.01, "H6": 0.01, "O7": -1.05, "H8": 0.56}, "work_function_eV": {"clean": 5.33, "with_it": 4.4}, "d_band_centre_of_the_bonded_atoms_when_clean_eV": -1.46, "moment_of_the_cell_μB": {"clean": 41.45, "with_it": 41.0}, "largest_move_of_a_slab_atom_Å": 0.16, "wavenumbers_cm-1": "73 90 104 216 251 376 432 494 636 842 905 1000 1029 1105 1188 1230 1353 1382 1434 2872 2909 2929 2975 3588", "poses_and_their_eV_above_it_on_the_structures_mesh": [["C to 1 Ni; O to 1 Ni", 0.0], ["C to 1 Ni; O to 1 Ni", 0.02], ["C to 2 Ni; O to 1 Ni", 0.04], ["C to 3 Ni; H to 1 Ni", 0.25]], "structure_Å": "C1 0.00 0.00 2.13; H2 0.93 -0.50 2.46; H3 -0.85 -0.61 2.46; C4 -0.06 1.38 2.72; H5 0.86 1.96 2.52; H6 -0.23 1.34 3.82; O7 -1.21 2.09 2.16; H8 -1.22 3.02 2.48; Ni(s) 0.01 -0.02 0.16; Ni(s) -1.25 2.15 0.10"}, "run_times": ["a search for a fragment's poses with the learned potential PET-MAD (72 atoms): 636 s on 16 vCPUs (Intel Xeon).", "relaxations with a learned potential, and not DFT (72 atoms): 19 s on one shared H100.", "rev-vdW-DF2 relaxation of a slab, 6 runs (64 to 72 atoms): 78 to 369 s each on 16 vCPUs (AMD EPYC, Intel Xeon).", "rev-vdW-DF2 single point on a slab, with a search for lower electronic states, 4 runs (64 to 72 atoms): 145 to 213 s each on 16 vCPUs (AMD EPYC, Intel Xeon).", "r²SCAN+rVV10 single point on a slab, with a search for lower electronic states, 2 runs (64 to 72 atoms): 550 to 966 s each on 16 vCPUs (Intel Xeon).", "optB88-vdW single point on a slab, with a search for lower electronic states, 2 runs (64 to 72 atoms): 158 to 204 s each on 16 vCPUs (AMD EPYC).", "RPBE single point on a slab, with a search for lower electronic states, 2 runs (64 to 72 atoms): 308 to 316 s each on 16 vCPUs (Intel Xeon).", "rev-vdW-DF2 force constants of an adsorbate by finite differences in the DFT code, 2 runs (72 atoms): 496 to 521 s each on 16 vCPUs (AMD EPYC)."]}